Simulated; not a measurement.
{"formula": "Li3Sc3RhO8", "space_group": "R-3m", "property": "effective masses", "method": {"name": "r²SCAN without spin–orbit coupling or phonons, as the bare bands' conductivity masses, averaged over each edge's carriers at 300 K", "program": "The DFT code and BoltzTraP2 26.3.1"}, "notes": ["A carrier's mass is the harmonic mean over directions.", "The distance to the next band is the least at one k-point, among the states within 0.1 eV of the edge.", "The masses are averaged over magnetic domains.", "The moments are held in their order, which a real crystal may have lost at 300 K. Another order, even of nearly the same energy, can halve or double a heavy mass.", "Values are capped at 50 mₑ. A heavier mass is only rough, and the interpolation's noise can make it far too light.", "The remaining notes are on the crystal's structure and ground state.", "r²SCAN can choose the wrong magnetic order, or give one to a crystal that really has none."], "caution": "Some of these results are doubtful; see the notes after them.", "values": {"electron_mass_mₑ": 8.5, "electron_masses_by_direction_mₑ": {"in the ab plane": 7.4, "along c": 12}, "electron_density_of_states_mass_mₑ": 7.8, "effective_density_of_conduction_states_at_300_K_per_cm3": 5.5e+20, "distance_to_the_next_conduction_band_of_its_spin_eV": 2.02, "hole_mass_mₑ": 4.1, "hole_masses_by_direction_mₑ": {"in the ab plane": 2.8, "along c": "over 50"}, "hole_density_of_states_mass_mₑ": 8.2, "effective_density_of_valence_states_at_300_K_per_cm3": 5.9e+20, "distance_to_the_next_valence_band_of_its_spin_eV": 0.03}, "structure": {"cell": {"a": 6.155, "c": 14.548}, "sites": [["Li", "9d", 0.5, 0, 0.5], ["Sc", "9e", 0.5, 0, 0], ["Rh", "3a", 0, 0, 0], ["O", "6c", 0, 0, 0.2582], ["O", "18h", 0.1588, 0.8412, 0.0755]], "relaxed_in": "r²SCAN", "starting_structure": "a calculated one from the Alexandria database"}, "ground_state": {"method": "r²SCAN", "program": "dft", "energy_above_hull_meV_per_atom": 74, "magnetic_order": "antiferromagnetic", "kind_of_order_is_decided_in_this_method": false}, "notes_on_the_results": {"notes": ["Holes: 2.76 mₑ in the ab plane and 98 along c, with a harmonic mean of 4.09. Their density-of-states mass, with all bands and valleys, is 8.18 mₑ. At the edge's own wavevector, the next band of its spin lies 0.12 eV lower. Among the states within 0.1 eV of the edge, that vertical distance falls to about 0.03 eV.", "The gap of these bands, 0.23 eV, is well under HSE06's, 1.75, but HSE06 can overstate the gaps of such compounds, so either may be the nearer.", "The real crystal may be a metal, without these band edges.", "The magnetic cell is twice as large as the crystal's primitive cell. That folds the bands, so the next band can be the same one, brought from another wavevector.", "The remaining notes are on the crystal's structure and ground state.", "The magnetic order is undecided, since the lowest states are too close to rank with confidence.", "The gap depends on the order: in r²SCAN and on the same k-points, another state, with a net moment of 1.0 μB per formula unit, has no gap.", "Without a U, the gap in r²SCAN of a compound with moments on an open d shell can be several times too narrow.", "The ground state leaves out spin–orbit coupling, which is strong on Rh, and can change or remove the moments, and with them the order and any gap."], "on_the_method": {"known_error": "We have no test on magnets or on bands as narrow as its electrons' and holes', whose masses depend strongly on the functional, and whose real carriers often hop as small polarons."}}, "run_times": {"this_property": ["r²SCAN single point with band energies, 5 runs (30 atoms, 256 k-points, spin-polarised): from 72 s (bands at 57 k-points) to 1.8 min (bands at 320 k-points) on 16 vCPUs (Intel Xeon), summing to 7.6 min.", "BoltzTraP2, band interpolation and Boltzmann transport (30 atoms, 10 bands, 448 irreducible k-points): 7 s on 4 vCPUs (AMD EPYC).", "Together these used 2.0 vCPU-hours."]}}